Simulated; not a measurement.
{"subject": "Diffusion of Ni along the coincidence interface of Cu(111) with Ti(0001)", "series": ["Solutes and the host's own atoms diffusing along the coincidence interface of Cu(111) with Ti(0001), in which the moving element changes", "Diffusion of Ni along interfaces of Cu (fcc), in which the liner or cap changes"], "method": "Plane-wave PAW r²SCAN, at a cutoff of 480 eV, with no spin–orbit coupling, zero-point energy, tunnelling or entropy. The periodic cell has 120 sites and one defect, 8.8 Å from its images. Its size is fixed, as are the atoms at its second interface, 14.7 Å away through the Cu and 9.2 Å on the other side. The perfect crystal's cell has 108 sites, and meshes that are about as dense. A learned potential proposed the defect's forms and the hops between them, some of several atoms at once, from 4.5 Å into the Cu, where heights are negative, to 1.0 Å beyond the interface. The guest wasn't tried on the sites of the Ti or inside that, where it may lie lower. An optimiser of ours then relaxed on r²SCAN's forces the forms that might be lowest, and the forms and saddles of the lowest routes, aiming at 0.03 eV/Å, on 6 k-points and with a Gaussian smearing of 0.25 eV. Hops in which atoms pass from site to site in a ring round the cell were left out. Each relaxed hop was traced from end to end, in steps that move no atom by more than about 1 Å, so a short one may have no points but its ends and its top. No frequencies were calculated. Each energy is a single point on 35 k-points, with a search for lower electronic states, extrapolated from a smearing of 0.15 eV. There the program solves a few k-points and interpolates to the rest, and the search's trials take a coarser mesh. The other methods are such single points on r²SCAN's deciding structures, on 35 k-points, scaled to their own volume of Cu: PBEsol (360 eV, lengths × 0.9964) and RPBE (360 eV, lengths × 1.0269). Lengths, charges and moments are r²SCAN's. A route is a chain of hops that carries Ni on without end, at least partly along the named direction, and its migration barrier is its highest point over that defect's lowest form. A guest and its vacancy or extra atom travel together, within about half the cell's width, so routes on which they part are left out. Each activation energy counts from the lowest state in its own cell, so where the interface binds the mover it can have a higher one than the crystal and still carry more. An activation energy adds the cost of forming that defect from the lowest state of Ni in the same cell, with the host's atoms taken from or given to the perfect crystal.", "known_errors": "In random cases without a gap, a second search, twice as hard and on another potential, changed the easiest direction's value by 0.03 eV on average (2% of the mean value), and by over 0.1 eV in 4 of 32, and the other direction's by 0.02 eV on average (1% of the mean value), and by over 0.1 eV in 3 of 32. In tests, mostly of metals' grain boundaries, a new search in a cell of about twice the area changed the easiest direction's value by 0.15 eV on average (8% of the mean value), and by over 0.1 eV in 7 of 12, and the other direction's by 0.13 eV on average (6% of the mean value), and by over 0.1 eV in 3 of 11. One ordered boundary or interface at 0 K isn't a real one, which is more disordered and has many routes.", "lab_check": "This sort missed its lab check, of activation energies along wires' interfaces. Differences between liners or caps were off by 0.39 eV, or 128% of their measured size. Real liners and caps are often amorphous, and ours are crystals.", "clean_interface": {"method": "r²SCAN", "surface_cells_of_wire_and_partner": [4, 3], "angle_between_their_shortest_lattice_vectors_deg": 30.0, "wire_strain_percent": 0, "partner_principal_strains_percent": [-0.6, -0.6], "wire_thickness_A": 14.7, "partner_thickness_A": 9.2, "wire_atoms_in_a_full_layer": 12, "wire_atoms_added_at_the_interface": 0, "wires_outer_layers": [{"atoms": 12, "spacing_from_the_partners_first_layer_A": 2.27}], "pairs_across_the_interface": {"Cu-Ti": {"shortest_A": 2.49, "within_3.5_A": {"pairs_per_nm2": 54.2, "mean_A": 2.88}}}, "work_of_separation_J_m2": 3.37, "work_of_parting_one_layer_within_the_wire_J_m2": 2.93, "found_by": "learned potentials' searches over translations and the number of the wire's atoms, with the lowest forms relaxed in r²SCAN. The orientation and termination were chosen, and the interface was kept sharp."}, "doubts": ["Some of these results are doubtful; see the notes after them."], "in_the_perfect_crystal": [{"defect": "Ni on a site", "searched": {"PET-MAD": {"starts": 5, "forms": 1}, "r²SCAN": {"forms": 1}}, "forms": [{"form": "A", "Ni": {"neighbours_A": {"Cu": [2.51, 2.51, 2.51, 2.51, 2.52, 2.52, 2.52, 2.52, 2.52, 2.52, 2.52, 2.52]}, "next_atom_beyond_those_A": 3.57, "Voronoi_volume_A3": 11.3, "from_the_nearest_Cu_site_A": 0.0, "Bader_charge_e": -0.08, "moment_muB": -0.0}, "over_the_lowest_form_eV": {"r²SCAN": 0.0}}], "lowest_form_over_the_lowest_state_of_Ni_here_eV": {"r²SCAN": 0.0, "PBEsol": 0.0, "RPBE": 0.0}}, {"defect": "Ni in place of Cu, with one Cu vacancy", "searched": {"PET-MAD": {"starts": 20, "forms": 6, "paths": 10}, "r²SCAN": {"forms": 6, "paths": 2}}, "forms": [{"form": "A", "Ni": {"neighbours_A": {"Cu": [2.51, 2.51, 2.51, 2.51, 2.51, 2.51, 2.51, 2.51, 2.52, 2.52, 2.52, 2.52]}, "next_atom_beyond_those_A": 3.57, "Voronoi_volume_A3": 11.2, "from_the_nearest_Cu_site_A": 0.01, "Bader_charge_e": -0.09, "moment_muB": 0.0}, "emptiest_Cu_site_before_it_was_emptied": {"neighbours_A": {"Cu": [2.53, 2.53, 2.53, 2.53, 2.53, 2.53, 2.53, 2.53, 2.53, 2.53, 2.53, 2.53]}, "next_atom_beyond_those_A": 3.58, "Voronoi_volume_A3": 11.4}, "nearest_atom_to_that_site_now_A": 2.49, "Ni_to_that_A": 3.57, "over_the_lowest_form_eV": {"r²SCAN": 0.0}}, {"form": "B", "Ni": {"neighbours_A": {"Cu": [2.51, 2.51, 2.51, 2.51, 2.51, 2.51, 2.52, 2.52, 2.52, 2.52, 2.52, 2.54]}, "next_atom_beyond_those_A": 3.57, "Voronoi_volume_A3": 11.3, "from_the_nearest_Cu_site_A": 0.0, "Bader_charge_e": -0.08, "moment_muB": 0.0}, "emptiest_Cu_site_before_it_was_emptied": {"neighbours_A": {"Cu": [2.53, 2.53, 2.53, 2.53, 2.53, 2.53, 2.53, 2.53, 2.53, 2.53, 2.53, 2.53]}, "next_atom_beyond_those_A": 3.58, "Voronoi_volume_A3": 11.4}, "nearest_atom_to_that_site_now_A": 2.49, "Ni_to_that_A": 5.06, "over_the_lowest_form_eV": {"r²SCAN": 0.04}}, {"form": "C", "Ni": {"neighbours_A": {"Cu": [2.49, 2.49, 2.49, 2.49, 2.51, 2.51, 2.51, 2.51, 2.51, 2.51, 2.51]}, "next_atom_beyond_those_A": 3.56, "Voronoi_volume_A3": 11.9, "from_the_nearest_Cu_site_A": 0.0, "Bader_charge_e": -0.08, "moment_muB": -0.0}, "emptiest_Cu_site_before_it_was_emptied": {"neighbours_A": {"Cu": [2.53, 2.53, 2.53, 2.53, 2.53, 2.53, 2.53, 2.53, 2.53, 2.53, 2.53, 2.53]}, "next_atom_beyond_those_A": 3.58, "Voronoi_volume_A3": 11.4}, "nearest_atom_to_that_site_now_A": 2.48, "Ni_to_that_A": 2.53, "over_the_lowest_form_eV": {"r²SCAN": 0.09}}], "lowest_form_over_the_lowest_state_of_Ni_here_eV": {"r²SCAN": 1.14, "PBEsol": 1.24, "RPBE": 0.99}, "main_hops": [{"hop": 1, "between_forms": ["C", "C"], "atoms_that_move_A": [["Ni", 2.52]], "Ni_at_the_top": {"neighbours_A": {"Cu": [2.33, 2.33, 2.33, 2.33, 2.69, 2.7, 2.7, 2.7]}, "next_atom_beyond_those_A": 3.3, "Voronoi_volume_A3": 14.2, "Bader_charge_e": 0.02, "moment_muB": -0.0}, "top_over_its_two_ends_eV": {"r²SCAN": [1.05, 1.05]}, "top_over_the_lowest_form_eV": {"r²SCAN": 1.14}}], "lowest_route_in_any_direction": {"hops_in_a_repeat": 5, "repeat_A": 2.53, "highest_hop": 1, "migration_barrier_eV": {"r²SCAN": 1.14, "PBEsol": 1.14, "RPBE": 0.99}}}, {"defect": "Ni as an interstitial, or on a site beside an interstitial Cu atom", "not_calculated": "The learned potential put this defect's forms, and any routes that it found, over 1 eV above another's."}], "at_the_interface": [{"defect": "Ni on a site", "searched": {"PET-MAD": {"starts": 20, "forms": 4}, "r²SCAN": {"forms": 3}}, "forms": [{"form": "A", "Ni": {"height_A": -1.04, "neighbours_A": {"Ti": [2.31], "Cu": [2.41, 2.52, 2.53, 2.53, 2.55, 2.56, 2.59, 2.64, 2.65]}, "next_atom_beyond_those_A": 3.04, "Voronoi_volume_A3": 12.2, "from_the_nearest_Cu_site_A": 0.12, "moment_muB": -0.0}, "over_the_lowest_form_eV": {"r²SCAN": 0.0}}, {"form": "B", "Ni": {"height_A": -0.94, "neighbours_A": {"Cu": [2.42, 2.42, 2.42, 2.63, 2.63, 2.64, 2.68, 2.68, 2.68], "Ti": [2.61, 2.62, 2.62]}, "next_atom_beyond_those_A": 3.71, "Voronoi_volume_A3": 12.1, "from_the_nearest_Cu_site_A": 0.14, "moment_muB": 0.0}, "over_the_lowest_form_eV": {"r²SCAN": 0.04}}], "lowest_form_over_the_lowest_state_of_Ni_here_eV": {"r²SCAN": 0.0, "PBEsol": 0.0, "RPBE": 0.0}}, {"defect": "Ni in place of Cu, with one Cu vacancy", "searched": {"PET-MAD": {"starts": 96, "forms": 50, "paths": 302}, "r²SCAN": {"forms": 12, "paths": 10, "further_tops_looked_at": 12}}, "forms": [{"form": "A", "Ni": {"height_A": -0.97, "neighbours_A": {"Ti": [2.39, 2.69, 2.7], "Cu": [2.45, 2.52, 2.53, 2.53, 2.57, 2.59, 2.61, 2.66]}, "next_atom_beyond_those_A": 3.49, "Voronoi_volume_A3": 12.4, "from_the_nearest_Cu_site_A": 0.36, "moment_muB": 0.03}, "emptiest_Cu_site_before_it_was_emptied": {"height_A": -1.15, "neighbours_A": {"Cu": [2.42, 2.5, 2.53, 2.53, 2.54, 2.54, 2.54, 2.58, 2.64], "Ti": [2.49]}, "next_atom_beyond_those_A": 3.13, "Voronoi_volume_A3": 12.5}, "nearest_atom_to_that_site_now_A": 1.62, "Ni_to_that_A": 2.77, "host_atoms_well_off_their_sites": 1, "over_the_lowest_form_eV": {"r²SCAN": 0.0}}, {"form": "B", "Ni": {"height_A": -0.95, "neighbours_A": {"Ti": [2.3, 2.91, 2.96], "Cu": [2.39, 2.5, 2.52, 2.53, 2.55, 2.59, 2.6, 2.67]}, "next_atom_beyond_those_A": 3.56, "Voronoi_volume_A3": 12.7, "from_the_nearest_Cu_site_A": 0.22, "moment_muB": 0.0}, "emptiest_Cu_site_before_it_was_emptied": {"height_A": -3.23, "neighbours_A": {"Cu": [2.5, 2.51, 2.52, 2.52, 2.52, 2.53, 2.54, 2.54, 2.54, 2.55, 2.58, 2.59]}, "next_atom_beyond_those_A": 3.49, "Voronoi_volume_A3": 11.5}, "nearest_atom_to_that_site_now_A": 2.34, "Ni_to_that_A": 2.8, "over_the_lowest_form_eV": {"r²SCAN": 0.44}}, {"form": "C", "Ni": {"height_A": -1.06, "neighbours_A": {"Ti": [2.3], "Cu": [2.4, 2.49, 2.53, 2.53, 2.54, 2.58, 2.61, 2.65]}, "next_atom_beyond_those_A": 3.05, "Voronoi_volume_A3": 13.0, "from_the_nearest_Cu_site_A": 0.09, "moment_muB": 0.0}, "emptiest_Cu_site_before_it_was_emptied": {"height_A": -3.23, "neighbours_A": {"Cu": [2.5, 2.51, 2.52, 2.52, 2.52, 2.53, 2.54, 2.54, 2.54, 2.55, 2.58, 2.59]}, "next_atom_beyond_those_A": 3.49, "Voronoi_volume_A3": 11.5}, "nearest_atom_to_that_site_now_A": 2.47, "Ni_to_that_A": 2.57, "over_the_lowest_form_eV": {"r²SCAN": 0.46}}], "main_hops": [{"hop": 1, "between_forms": ["one that isn't listed", "B"], "atoms_that_move_A": [["Cu", 2.31], ["Cu", 2.29]], "Cu_at_the_top": {"height_A": -1.1, "neighbours_A": {"Cu": [2.32, 2.36, 2.36, 2.68, 2.74], "Ti": [2.55, 2.6]}, "next_atom_beyond_those_A": 3.21, "Voronoi_volume_A3": 14.8, "moment_muB": -0.0}, "top_over_the_lowest_form_eV": {"r²SCAN": 0.75}}, {"hop": 2, "between_forms": ["one that isn't listed", "one that isn't listed"], "atoms_that_move_A": [["Cu", 1.12], ["Ni", 0.99], ["Cu", 0.91], ["Cu", 0.84]], "Ni_at_the_top": {"height_A": -0.85, "neighbours_A": {"Ti": [2.43, 2.51, 2.77], "Cu": [2.44, 2.45, 2.48, 2.51, 2.6, 2.72]}, "next_atom_beyond_those_A": 3.09, "Voronoi_volume_A3": 13.1, "moment_muB": 0.0}, "top_over_the_lowest_form_eV": {"r²SCAN": 0.77}}, {"hop": 3, "between_forms": ["one that isn't listed", "one that isn't listed"], "atoms_that_move_A": [["Cu", 2.45], ["Ni", 1.51], ["Cu", 1.02], ["Cu", 1.02]], "Ni_at_the_top": {"height_A": -0.82, "neighbours_A": {"Cu": [2.37, 2.39, 2.5, 2.57, 2.59, 2.93, 2.95, 2.97], "Ti": [2.43, 2.58, 2.61]}, "next_atom_beyond_those_A": 3.45, "Voronoi_volume_A3": 13.1, "moment_muB": 0.0}, "top_over_the_lowest_form_eV": {"r²SCAN": 0.79}}, {"hop": 4, "between_forms": ["B", "C"], "atoms_that_move_A": [["Ni", 2.61], ["Cu", 2.38]], "Ni_at_the_top": {"height_A": -0.96, "neighbours_A": {"Cu": [2.32, 2.37, 2.43], "Ti": [2.37, 2.39]}, "next_atom_beyond_those_A": 2.78, "Voronoi_volume_A3": 14.3, "moment_muB": 0.0}, "top_over_its_two_ends_eV": {"r²SCAN": [0.36, 0.33]}, "top_over_the_lowest_form_eV": {"r²SCAN": 0.79}}], "lowest_route_along_[-101]": {"hops_in_a_repeat": 13, "repeat_A": {"[-101]": 2.53, "[1-21]": 4.38}, "highest_hop": 4, "migration_barrier_eV": {"r²SCAN": 0.79, "PBEsol": 0.83, "RPBE": 0.62}}, "lowest_route_along_[1-21]": {"hops_in_a_repeat": 13, "repeat_A": {"[-101]": 2.53, "[1-21]": 4.38}, "highest_hop": 4, "migration_barrier_eV": {"r²SCAN": 0.79, "PBEsol": 0.83, "RPBE": 0.62}}}, {"defect": "Ni as an interstitial, or on a site beside an interstitial Cu atom", "searched": {"PET-MAD": {"starts": 118, "forms": 24, "paths": 177}, "r²SCAN": {"forms": 4, "paths": 10, "further_tops_looked_at": 17}}, "forms": [{"form": "A", "Ni": {"height_A": 0.46, "neighbours_A": {"Ti": [2.22, 2.22, 2.23, 2.66], "Cu": [2.34, 2.34, 2.34]}, "next_atom_beyond_those_A": 3.27, "Voronoi_volume_A3": 11.7, "from_the_nearest_Cu_site_A": 2.17, "moment_muB": 0.0}, "over_the_lowest_form_eV": {"r²SCAN": 0.0}}, {"form": "B", "Ni": {"height_A": 0.48, "neighbours_A": {"Ti": [2.21, 2.22, 2.23, 2.65], "Cu": [2.34, 2.34, 2.35]}, "next_atom_beyond_those_A": 3.27, "Voronoi_volume_A3": 11.7, "from_the_nearest_Cu_site_A": 2.17, "moment_muB": 0.0}, "over_the_lowest_form_eV": {"r²SCAN": 0.09}}], "main_hops": [{"hop": 1, "between_forms": ["A", "B"], "atoms_that_move_A": [["Ni", 2.93]], "Ni_at_the_top": {"height_A": 0.97, "neighbours_A": {"Ti": [2.2, 2.25, 2.35, 2.47], "Cu": [2.43, 2.53]}, "next_atom_beyond_those_A": 2.8, "Voronoi_volume_A3": 12.7, "moment_muB": 0.0}, "top_over_its_two_ends_eV": {"r²SCAN": [0.35, 0.27]}, "top_over_the_lowest_form_eV": {"r²SCAN": 0.35}}], "lowest_route_along_[-101]": {"hops_in_a_repeat": 2, "repeat_A": {"[-101]": 2.53, "[1-21]": 4.38}, "highest_hop": 1, "migration_barrier_eV": {"r²SCAN": 0.35, "PBEsol": 0.31, "RPBE": 0.41}}, "lowest_route_along_[1-21]": {"hops_in_a_repeat": 2, "repeat_A": {"[-101]": 2.53, "[1-21]": 4.38}, "highest_hop": 1, "migration_barrier_eV": {"r²SCAN": 0.35, "PBEsol": 0.31, "RPBE": 0.41}}}], "result": {"in the perfect crystal": {"carried_in_r²SCAN_by": "Ni in place of Cu, with one Cu vacancy", "activation_energy_eV": {"r²SCAN": 2.28, "PBEsol": 2.38, "RPBE": 1.98}}, "along [-101]": {"carried_in_r²SCAN_by": "Ni in place of Cu, with one Cu vacancy", "activation_energy_eV": {"r²SCAN": 1.53, "PBEsol": 1.41, "RPBE": 1.37}}, "along [1-21]": {"carried_in_r²SCAN_by": "Ni in place of Cu, with one Cu vacancy", "activation_energy_eV": {"r²SCAN": 1.53, "PBEsol": 1.41, "RPBE": 1.37}}, "segregation_energy_eV_negative_if_bound": {"r²SCAN": -0.31, "PBEsol": -0.29, "RPBE": -0.28}, "easiest_top_over_the_lowest_state_in_the_perfect_crystal_eV": {"r²SCAN": 1.22, "PBEsol": 1.11, "RPBE": 1.08}, "easiest_direction_less_the_perfect_crystal_eV": {"r²SCAN": -0.75, "PBEsol": -0.97, "RPBE": -0.61}, "agreement": "The methods agree on the sign. In r²SCAN, PBEsol and RPBE the activation energy is lower along the interface. They span 0.36 eV, or 37% of the largest.", "with_the_segregation_energy_counted": {"about": "That difference plus the segregation energy is the change in the activation energy of the flux of Ni, while it's dilute and in equilibrium with the perfect crystal. A strongly bound one soon fills its sites, and then gains less.", "easiest_direction_less_the_perfect_crystal_eV": {"r²SCAN": -1.06, "PBEsol": -1.27, "RPBE": -0.9}, "agreement": "The methods agree on the sign. In r²SCAN, PBEsol and RPBE that flux has a lower activation energy along the interface. They span 0.37 eV, or 29% of the largest."}, "log10_rates": {"about": "The common logarithm of (kT/h) exp(−E/kT), per second, with that activation energy as E. The prefactor is assumed, and entropies and correlation are left out, so it may be off by a few powers of ten.", "at_100_C": {"easiest direction": {"r²SCAN": -7.8, "PBEsol": -6.2, "RPBE": -5.6, "spread": 2.2}, "perfect crystal": {"r²SCAN": -17.9, "PBEsol": -19.3, "RPBE": -13.9, "spread": 5.4}}, "at_400_C": {"easiest direction": {"r²SCAN": 1.7, "PBEsol": 2.6, "RPBE": 2.9, "spread": 1.2}, "perfect crystal": {"r²SCAN": -3.9, "PBEsol": -4.7, "RPBE": -1.7, "spread": 3.0}}}}, "structures": {"of": "Ni in place of Cu, with one Cu vacancy, at the interface, relaxed in r²SCAN", "cell_A": [[7.5846, 4.379, 0.0], [-7.5846, 4.379, 0.0], [0.0, 0.0, 23.9018]], "interface_at_z_A": 11.95, "symbols": "Ti Ti Ti Ti Ti Ti Ti Ti Ti Cu Cu Cu Cu Cu Cu Cu Cu Cu Cu Cu Cu Ti Ti Ti Ti Ti Ti Ti Ti Ti Ti Ti Ti Ti Ti Ti Ti Ti Ti Ti Ti Ti Ti Ti Ti Ti Ti Ti Cu Cu Cu Cu Cu Cu Cu Cu Cu Cu Cu Cu Cu Cu Cu Cu Cu Cu Cu Cu Cu Cu Cu Cu Cu Cu Cu Cu Cu Cu Cu Cu Cu Cu Cu Cu Cu Cu Cu Cu Cu Cu Cu Cu Cu Cu Cu Cu Cu Cu Cu Cu Cu Cu Cu Cu Cu Cu Cu Cu Cu Cu Cu Cu Cu Cu Cu Cu Cu Cu Ni", "lowest_form_A": [[1.73, 2.94, 19.98], [-0.8, 1.48, 19.98], [1.73, 0.02, 19.99], [-0.8, 7.32, 19.98], [-3.32, 5.86, 19.98], [-0.8, 4.4, 19.99], [4.26, 7.32, 19.98], [1.73, 5.86, 19.98], [4.26, 4.4, 19.99], [0.47, 2.21, 22.22], [1.73, 0.02, 22.43], [4.26, 0.02, 22.22], [3.0, 2.22, 22.22], [-2.05, 6.59, 22.22], [-0.8, 4.4, 22.43], [1.73, 4.4, 22.22], [0.47, 6.6, 22.22], [3.0, 6.59, 22.22], [4.26, 4.4, 22.43], [6.78, 4.4, 22.22], [5.52, 6.6, 22.22], [2.69, 1.78, 12.28], [0.17, 0.2, 13.08], [0.1, 3.03, 13.06], [1.82, 2.97, 15.21], [-0.79, 1.57, 15.35], [1.83, 0.2, 15.26], [2.59, 1.52, 17.68], [0.09, 0.05, 17.74], [0.08, 2.99, 17.73], [0.09, 5.93, 13.08], [-2.43, 4.51, 13.11], [-2.4, 7.49, 13.13], [-0.72, 7.39, 15.32], [-3.35, 5.96, 15.23], [-0.72, 4.51, 15.34], [0.06, 5.88, 17.76], [-2.45, 4.44, 17.74], [-2.46, 7.36, 17.74], [5.15, 5.92, 13.09], [2.68, 4.59, 13.14], [2.66, 7.53, 13.09], [4.32, 7.37, 15.34], [1.74, 5.99, 15.33], [4.33, 4.51, 15.39], [5.12, 5.89, 17.76], [2.6, 4.43, 17.74], [2.59, 7.38, 17.74], [1.7, 1.45, 0.51], [0.45, 3.61, 0.5], [-2.1, 3.61, 0.49], [-0.83, 1.43, 0.46], [2.94, 0.66, 2.56], [1.67, 2.84, 2.58], [-0.86, 2.84, 2.55], [0.4, 0.66, 2.56], [4.18, -0.11, 4.64], [2.91, 2.07, 4.65], [0.38, 2.06, 4.64], [1.64, -0.11, 4.63], [-2.16, 3.48, 6.7], [-0.92, 1.29, 6.71], [1.61, 1.3, 6.74], [0.37, 3.48, 6.71], [-0.89, 2.72, 8.76], [0.3, 0.52, 8.8], [2.85, 0.55, 8.81], [1.6, 2.69, 8.88], [1.55, -0.23, 10.85], [4.02, -0.25, 10.85], [-0.83, 5.83, 0.5], [-2.08, 7.99, 0.5], [-4.63, 7.99, 0.49], [-3.36, 5.81, 0.46], [0.41, 5.03, 2.56], [-0.86, 7.22, 2.57], [-3.39, 7.22, 2.56], [-2.12, 5.03, 2.56], [1.65, 4.26, 4.64], [0.38, 6.45, 4.63], [-2.15, 6.44, 4.64], [-0.88, 4.26, 4.63], [-4.71, 7.86, 6.74], [-3.44, 5.68, 6.73], [-0.91, 5.67, 6.7], [-2.19, 7.86, 6.7], [-3.47, 7.08, 8.84], [-2.2, 4.89, 8.78], [0.34, 4.9, 8.76], [-0.97, 7.1, 8.75], [-2.23, 6.26, 10.9], [-0.94, 4.16, 10.88], [1.51, 4.1, 10.92], [0.34, 6.4, 10.71], [4.23, 5.83, 0.5], [2.98, 7.99, 0.5], [0.42, 7.99, 0.49], [1.7, 5.81, 0.46], [5.46, 5.03, 2.56], [4.2, 7.23, 2.57], [1.67, 7.22, 2.55], [2.93, 5.04, 2.56], [6.69, 4.26, 4.64], [5.44, 6.45, 4.63], [2.91, 6.45, 4.63], [4.16, 4.26, 4.63], [0.34, 7.87, 6.7], [1.62, 5.68, 6.7], [4.14, 5.68, 6.69], [2.88, 7.88, 6.68], [1.62, 7.12, 8.73], [2.85, 4.89, 8.79], [5.35, 4.89, 8.76], [4.11, 7.11, 8.74], [2.86, 6.26, 10.88], [4.05, 4.08, 10.94], [6.53, 4.13, 10.88], [5.4, 6.41, 10.71], [0.32, 1.88, 10.98]], "top_of_the_easiest_route_A": [[1.73, 2.94, 19.98], [-0.8, 1.48, 19.98], [1.73, 0.02, 19.99], [-0.8, 7.32, 19.98], [-3.32, 5.86, 19.98], [-0.8, 4.4, 19.99], [4.26, 7.32, 19.98], [1.73, 5.86, 19.98], [4.26, 4.4, 19.99], [0.47, 2.21, 22.22], [1.73, 0.02, 22.43], [4.26, 0.02, 22.22], [3.0, 2.22, 22.22], [-2.05, 6.59, 22.22], [-0.8, 4.4, 22.43], [1.73, 4.4, 22.22], [0.47, 6.6, 22.22], [3.0, 6.59, 22.22], [4.26, 4.4, 22.43], [6.78, 4.4, 22.22], [5.52, 6.6, 22.22], [2.75, 1.37, 13.12], [0.1, 0.03, 13.14], [0.25, 2.89, 12.83], [1.79, 2.91, 15.26], [-0.81, 1.55, 15.24], [1.79, 0.04, 15.37], [2.6, 1.47, 17.76], [0.07, 0.03, 17.74], [0.08, 2.94, 17.72], [0.09, 5.79, 13.08], [-2.32, 4.37, 13.1], [-2.42, 7.38, 13.1], [-0.74, 7.27, 15.33], [-3.24, 5.87, 15.34], [-0.67, 4.34, 15.31], [0.06, 5.84, 17.75], [-2.43, 4.39, 17.73], [-2.46, 7.34, 17.76], [5.12, 5.92, 12.81], [2.67, 4.44, 13.09], [2.54, 7.37, 13.09], [4.27, 7.29, 15.27], [1.76, 5.88, 15.34], [4.37, 4.44, 15.29], [5.12, 5.86, 17.71], [2.62, 4.39, 17.73], [2.59, 7.34, 17.75], [1.7, 1.5, 0.5], [0.45, 3.66, 0.5], [-2.11, 3.67, 0.49], [-0.83, 1.48, 0.46], [2.93, 0.76, 2.55], [1.67, 2.95, 2.57], [-0.86, 2.94, 2.56], [0.4, 0.76, 2.56], [4.17, 0.03, 4.62], [2.9, 2.22, 4.63], [0.38, 2.22, 4.64], [1.64, 0.03, 4.64], [-2.18, 3.68, 6.67], [-0.91, 1.49, 6.74], [1.61, 1.48, 6.73], [0.35, 3.69, 6.68], [0.28, 0.79, 8.9], [2.84, 0.77, 8.8], [1.55, 2.95, 8.76], [1.51, 0.13, 10.95], [3.98, -0.09, 10.9], [2.74, 2.3, 10.82], [-0.83, 5.89, 0.5], [-2.08, 8.04, 0.5], [-4.64, 8.05, 0.49], [-3.36, 5.87, 0.45], [0.41, 5.14, 2.55], [-0.86, 7.33, 2.57], [-3.39, 7.32, 2.55], [-2.13, 5.14, 2.54], [1.64, 4.41, 4.62], [0.38, 6.6, 4.63], [-2.16, 6.6, 4.62], [-0.89, 4.41, 4.61], [-4.72, 8.05, 6.68], [-3.45, 5.87, 6.69], [-0.92, 5.88, 6.68], [-2.18, 8.07, 6.7], [-3.48, 7.32, 8.75], [-2.22, 5.12, 8.73], [0.32, 5.16, 8.73], [-0.95, 7.31, 8.76], [-2.32, 6.41, 10.82], [-0.95, 4.45, 10.84], [1.48, 4.4, 10.83], [0.4, 6.67, 10.79], [4.23, 5.88, 0.5], [2.98, 8.04, 0.5], [0.42, 8.05, 0.5], [1.7, 5.87, 0.45], [5.47, 5.14, 2.56], [4.2, 7.32, 2.57], [1.67, 7.32, 2.56], [2.93, 5.14, 2.55], [6.7, 4.41, 4.65], [5.44, 6.59, 4.64], [2.91, 6.6, 4.63], [4.17, 4.41, 4.63], [0.36, 8.07, 6.74], [1.62, 5.88, 6.69], [4.15, 5.86, 6.72], [2.9, 8.06, 6.71], [1.63, 7.36, 8.78], [2.85, 5.11, 8.74], [5.39, 5.15, 8.84], [4.15, 7.31, 8.79], [2.94, 6.44, 10.81], [4.08, 4.32, 10.86], [6.49, 4.15, 10.9], [6.64, 7.37, 8.74], [-1.01, 2.09, 10.99]]}, "notes_on_the_results": {"doubts": ["For Ni in place of Cu, with one Cu vacancy, at the interface: in its lowest form the two sides have sheared by 0.4 Å, which one defect couldn't do to a wide interface, so its energy depends on the cell's coverage.", "For Ni as an interstitial, or on a site beside an interstitial Cu atom, at the interface: in this narrow cell its displaced atoms can form a row that closes on its own image, which is no lone defect. Such forms were set aside, with the hops whose proposed paths pass them, though one such form lies 0.07 eV lower in r²SCAN, at the relaxations' settings. "]}, "run_times": ["search for forms and paths on the learned potential PET-MAD, 37 runs (107 to 121 atoms): 1 to 5,309 s each on 8 vCPUs (AMD EPYC, AMD EPYC 9755, Intel Xeon).", "search for forms and paths on the learned potential PET-MAD, 4 runs (119 to 121 atoms): 33 to 1,219 s each on 16 vCPUs (AMD EPYC, AMD EPYC 9755, Intel Xeon).", "force constants on the learned potential PET-MAD, from which DFT's optimiser starts, 28 runs (119 to 121 atoms): 34 to 115 s each on 8 vCPUs (AMD EPYC, AMD EPYC 9755, Intel Xeon).", "r²SCAN relaxations of forms, paths and saddles in the DFT code, 43 runs (119 to 121 atoms): 15 to 1,184 s each on one H100.", "r²SCAN single point, with a search for lower electronic states, in the DFT code, 13 runs (119 to 121 atoms): 37 to 126 s each on one H100.", "PBEsol stresses of the perfect crystal, for its lattice, in the DFT code (1 atoms): 4 s on 16 vCPUs (AMD EPYC).", "PBEsol single point, with a search for lower electronic states, in the DFT code, 7 runs (119 to 121 atoms): 23 to 32 s each on one H100.", "RPBE stresses of the perfect crystal, for its lattice, in the DFT code (1 atoms): 5 s on 16 vCPUs (AMD EPYC).", "RPBE single point, with a search for lower electronic states, in the DFT code, 7 runs (119 to 121 atoms): 24 to 39 s each on one H100.", "PBEsol single point, with a search for lower electronic states, in the DFT code, 5 runs (107 to 120 atoms): 20 to 27 s each on one H200.", "RPBE single point, with a search for lower electronic states, in the DFT code, 5 runs (107 to 120 atoms): 22 to 27 s each on one H200.", "r²SCAN relaxations of forms, paths and saddles in the DFT code, 8 runs (107 to 108 atoms): 525 to 1,811 s each on 8 vCPUs (AMD EPYC, Intel Xeon).", "r²SCAN single point, with a search for lower electronic states, in the DFT code, 5 runs (107 to 108 atoms): 26 to 34 s each on one H200.", "r²SCAN single point, with a search for lower electronic states, in the DFT code (108 atoms): 338 s on 16 vCPUs (AMD EPYC).", "PBEsol single point, with a search for lower electronic states, in the DFT code (108 atoms): 311 s on 8 vCPUs (AMD EPYC).", "RPBE single point, with a search for lower electronic states, in the DFT code (108 atoms): 339 s on 8 vCPUs (AMD EPYC)."]}